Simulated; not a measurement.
{"formula": "Cs2ReO2Cl4", "space_group": "I4/mmm", "property": "magnetic ground state among collinear orders", "method": {"name": "r²SCAN+rVV10", "program": "dft", "known_error": "On insulators without a U in our tests, it told rightly whether a magnet has a net moment or is an antiferromagnet in 124 of 135, missed measured ordered moments by 0.4 μB on average, and gave an order to 9 of 22 that really have none. Its competing phases and elements may have used any of our builds. Put on one zero, their energies agreed within 0.13 meV per atom in nine of ten, but about one magnetic run in fifty ended in another state."}, "notes": ["The moments are spins alone, and a site's is that within a sphere whose radius is about 0.4 of its atom's shortest bond. That holds only a third to three quarters of a 4d or 5d ion's spin.", "The values with spin–orbit coupling rest on a further run, with no atom moved and the spins started along c. All the others leave it out.", "Without a U, the gap in r²SCAN+rVV10 of a compound with moments on an open d shell can be several times too narrow.", "The magnetic orders were compared without spin–orbit coupling, which is strong on Re, and can change which is lowest."], "caution": "Some of these results are doubtful; see the notes after them.", "values": {"magnetic_order": "antiferromagnetic", "kind_of_order_is_decided_in_this_method": true, "net_moment_μB_per_formula_unit": 0.0, "site_moments_μB": {"Re": [0.37, -0.37], "O": [0.04, -0.04], "Cl": [0.04, -0.04]}, "with_spin_orbit": {"sizes_of_spin_moments_μB": {"Re": 0.36}}, "without_it_on_the_same_k_points": {"sizes_of_spin_moments_μB": {"Re": 0.37}}, "list_of_orders": [{"order": "the ground state's order (spins opposed in all of the Re–Re pairs at 6.87 Å and half at 7.08 Å)", "energy_meV_per_magnetic_atom": -12.8}, {"order": "spins opposed in half of the Re–Re pairs at 6.87 Å and half at 7.08 Å", "energy_meV_per_magnetic_atom": -6.6}, {"order": "spins opposed in none of the Re–Re pairs at 6.87 Å and all at 7.08 Å", "energy_meV_per_magnetic_atom": -0.3}, {"order": "parallel spins", "energy_meV_per_magnetic_atom": 0}]}, "structure": {"cell": {"a": 6.87, "c": 10.301}, "sites": [["Cs", "4d", 0, 0.5, 0.25], ["Re", "2a", 0, 0, 0], ["O", "4e", 0, 0, 0.1716], ["Cl", "8h", 0.2459, 0.2459, 0]], "relaxed_in": "r²SCAN+rVV10", "starting_structure": "a calculated one from the Alexandria database"}, "ground_state": {"method": "r²SCAN+rVV10", "program": "dft", "energy_above_hull_meV_per_atom": 91}, "notes_on_the_results": {"notes": ["By their coarse meshes of k-points, the list's energies can be several meV off.", "Spins are opposed in all of the Re–Re pairs at 6.87 Å and in half at 7.08 Å. The spins form alternating (110) layers, 4.9 Å apart. With its spins parallel, the net moment is 1.00 μB per formula unit, which counts the spin outside the spheres too.", "This is the lowest state found from five collinear starts. The list's distances and energies, per Re, are from rougher runs with fewer k-points, on the structure relaxed from parallel spins. With the full k-points, and relaxed only where that promised a gain, this state lies 12.7 meV per Re below parallel spins. Relaxing this order promised next to no gain, so its structure is the one to which the parallel start relaxed. The list leaves out the state without moments, which lies at +266."]}}